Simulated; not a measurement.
{"formula": "Y3Mg4Pd4", "space_group": "Immm", "property": "Bader charges", "method": {"name": "r²SCAN, with Bader's analysis of the density", "program": "our DFT code", "known_error": "In our tests on over 100 crystals, our DFT code's and VASP's mean charges of an element differed by 0.01 e in the median, and by about 0.3 e at most, in perchlorates, where our DFT code's match a calculation with all the electrons."}, "notes": ["Sites are numbered by element in the order of the structure's list, and are given only where an element's atoms differ by 0.05 e or more.", "A Bader charge is not an oxidation state: in a salt it's usually smaller, and in an alloy it also counts how the atoms share the space.", "Our own script averages the atoms' charges, and gives any maximum of the density on a bond between two like atoms of a non-metal or metalloid to those atoms.", "Electrons between the atoms, as in an electride, count as an atom's unless the density has a maximum there."], "structure": {"cell": {"a": 3.915, "b": 8.042, "c": 14.749}, "sites": [["Y", "2a", 0, 0, 0], ["Y", "4j", 0.5, 0, 0.3849], ["Mg", "8l", 0, 0.309, 0.3279], ["Pd", "4h", 0, 0.1915, 0.5], ["Pd", "4i", 0, 0, 0.2348]], "relaxed_in": "r²SCAN", "starting_structure": "a calculated one from the Alexandria database"}, "values": {"mean_charges_e": {"Y": 1.65, "Mg": 1.4, "Pd": -2.64}, "charges_of_unlike_sites_e": {"Y1": 1.69, "Y2": 1.62, "Pd1": -2.29, "Pd2": -2.99}, "mean_basin_volumes_Å3": {"Y": 17.1, "Mg": 7.6, "Pd": 37.6}}, "ground_state": {"method": "r²SCAN", "program": "our DFT code", "energy_above_hull_meV_per_atom": 44, "magnetic_order": "none"}, "run_times": {"this_property": ["Our DFT code, r²SCAN single point with Bader charges (11 atoms, 400 k-points): 41 s on 4 vCPUs (AMD EPYC)."]}}